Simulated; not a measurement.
{"formula": "Tl3CaIn3I8", "space_group": "R-3m", "property": "orbital make-up of the electronic states", "method": {"name": "r²SCAN+rVV10, with Löwdin's projections of the states", "program": "our DFT code", "known_error": "In our tests on 61 crystals, our DFT code and VASP agreed within 0.05 eV on a centre and 1 point on a share nine times in ten, but another choice of orbitals often changes a share by 10 to 60% of itself, and typically moves a centre by 0.1 eV, or by 0.3 for an early metal's d and 0.7 for a metal's p."}, "notes": ["Our DFT code projects the states on free atoms' orbitals, made orthogonal by Löwdin's method, and our own script averages over energy, so counts and shares are approximate.", "A shell's centre is the mean energy of the middle 80% of its filled states, over all its element's atoms, and its marks are the means around their 10% and 90% points. Its count includes its share of the bonds, so a formally empty shell has one too.", "Energies are from the valence-band top, and states are counted down to −17 eV. A shell may have gaps between its marks, so its centre is a mean and needn't be a level. Weight in a distant band can pull a mark far out, and the centre too.", "The shares of the highest filled and the lowest empty state are means over any states that are degenerate with them. Those within 0.3 eV can differ, since a flatter band nearby can outweigh that state.", "The rest of the states lies in shells that aren't named, such as most elements' outer s, or in no orbital, as between the atoms. Most metals' empty p shells aren't projected on, so their neighbours' counts and shares take in part of that weight.", "The empty d shell of Ca is projected on for the shares, and not for the counts.", "The d shell of Ca is wide enough to take in part of the neighbours' states, so its weight in the filled states can be too high.", "These states are calculated without spin–orbit coupling, which would split I 5p, In 5p and Tl 6p.", "The remaining notes are on the crystal's structure and ground state.", "Without spin–orbit coupling, the gap in r²SCAN+rVV10 of a halide of Tl or Pb is typically about 10% too narrow.", "With spin–orbit coupling a gap in r²SCAN+rVV10 is usually too narrow, so it needn't be nearer the real one than the gap without."], "structure": {"cell": {"a": 9.729, "c": 23.892}, "sites": [["Tl", "9d", 0.5, 0, 0.5], ["Ca", "3a", 0, 0, 0], ["In", "9e", 0.5, 0, 0], ["I", "6c", 0, 0, 0.251], ["I", "18h", 0.1536, 0.8464, 0.0758]], "relaxed_in": "r²SCAN+rVV10", "starting_structure": "a calculated one from the Alexandria database"}, "values": {"filled_shells": {"Tl 6s": {"electrons_per_atom": 2.0, "centre_eV": -4.68, "lower_mark_eV": -5.6, "upper_mark_eV": -1.2}, "Tl 6p": {"electrons_per_atom": 1.0, "centre_eV": null, "lower_mark_eV": null, "upper_mark_eV": -1.2}, "In 5s": {"electrons_per_atom": 1.9, "centre_eV": -2.93, "lower_mark_eV": -4.7, "upper_mark_eV": -0.4}, "In 5p": {"electrons_per_atom": 1.0, "centre_eV": null, "lower_mark_eV": null, "upper_mark_eV": -1.8}, "I 5p": {"electrons_per_atom": 5.3, "centre_eV": -2.33, "lower_mark_eV": -3.9, "upper_mark_eV": -1.1}}, "shares_within_0.3_eV_of_the_valence_band_top_percent": {"I 5p": 52, "In 5s": 32, "Tl 6s": 9, "Tl 6p": 3, "Ca 3d": 2, "In 5p": 1, "the rest": 2}, "shares_within_0.3_eV_of_the_conduction_band_bottom_percent": {"In 5p": 40, "Tl 6p": 39, "I 5p": 3, "the rest": 17}, "shares_of_the_highest_filled_state_percent": {"I 5p": 51, "In 5s": 31, "Tl 6s": 13, "Ca 3d": 4, "the rest": 1}, "shares_of_the_lowest_empty_state_percent": {"In 5p": 41, "Tl 6p": 41, "the rest": 18}}, "ground_state": {"method": "r²SCAN+rVV10", "program": "our DFT code", "energy_above_hull_meV_per_atom": 49, "magnetic_order": "none"}, "notes_on_the_results": {"notes": ["Part of Tl 6p lies far down, among the s bands, which pull its lower mark down to −12.5 eV, and can pull its centre too, which comes out at −4.01 eV, so neither is given as a value.", "Part of In 5p lies far down, among the s bands, which pull its lower mark down to −12.5 eV, and can pull its centre too, which comes out at −3.95 eV, so neither is given as a value."]}, "run_times": {"this_property": ["Our DFT code, r²SCAN+rVV10 single point with density of states, 2 runs (15 atoms, 4×4×4 k-mesh, 7×7×7 k-mesh for the density of states): 43 to 47 s each on 16 vCPUs (Intel Xeon).", "Of these, the runs added for the analysis of the shells (methods run: r²SCAN+rVV10) used 13 vCPU-minutes.", "Of these, the runs added for the analysis of the band edges (methods run: r²SCAN+rVV10) used 11 vCPU-minutes.", "A calculation may also rest on runs that weren't added for it."]}}